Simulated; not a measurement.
{"formula": "PaI4", "space_group": "C2/c", "property": "electric field gradients and quadrupole couplings", "method": {"name": "r²SCAN+rVV10", "program": "dft", "known_error": "In our tests on 74 crystals, none a known magnet or with a U, 83 quadrupole couplings lay typically 10% from the measured ones, but small ones can be far off, and in four salts with nearly degenerate d orbitals Fe's Mössbauer splittings were mostly 1.6 to 3 times too large."}, "notes": ["The gradients are for atoms at rest. Vzz is the tensor's principal value of largest size. A coupling is the size of eQVzz/h, for the isotope's tabulated quadrupole moment Q (Stone, IAEA, INDC(NDS)-0833, 2021). A site's number counts its element's sites in the structure's order.", "Spin–orbit coupling is left out, which can move the gradients at and beside Pa and I. In our tests it moved some heavy elements' by next to nothing, and Bi's in Bi₂Se₃ by over half.", "The gradients are those of the magnetic state, whose order, uneven filling of the orbitals or slight distortion can give a site a gradient or an asymmetry that the structure's symmetry forbids. Where it makes a site's atoms differ, the largest is given. An NQR line leaves out the hyperfine field of that order, which would split it.", "The remaining notes are on the crystal's structure and ground state.", "Few compounds of Pa have been made, so a missing competing phase is likelier than usual.", "A partly filled 5f shell has several states in r²SCAN, and a calculation can end in one that is up to 0.1 eV per atom above the lowest, with another gap and another ranking of the magnetic orders.", "r²SCAN puts the filled 5f levels of protactinium too high and the empty ones too low, so the real gap may be much wider than r²SCAN's, as it was by 1.5 to 2 eV in our tests of three dioxides.", "With spin–orbit coupling a gap in r²SCAN+rVV10 is usually too narrow, so it needn't be nearer the real one than the gap without.", "r²SCAN+rVV10 can choose the wrong magnetic order, or give one to a crystal that really has none."], "caution": "The crystal's structure or ground state is in some doubt; see the notes after the results.", "values": {"sites": {"Pa": {"Vzz_1e21_V_per_m2": null}, "I1": {"Vzz_1e21_V_per_m2": -16.5, "asymmetry": 0.2, "Vzz_axis": "at 88° to its shortest bond (to Pa)", "isotope": "127I", "quadrupole_coupling_size_MHz": 275, "highest_NQR_line_MHz": 81.7}, "I2": {"Vzz_1e21_V_per_m2": 7.4, "asymmetry": 0.65, "Vzz_axis": "towards a neighbouring Pa", "isotope": "127I", "quadrupole_coupling_size_MHz": 123, "highest_NQR_line_MHz": 34.5}}}, "structure": {"cell": {"a": 14.032, "b": 8.509, "c": 7.542, "beta": 90.16}, "sites": [["Pa", "4e", 0, 0.1552, 0.25], ["I", "8f", 0.1229, 0.1205, 0.9139], ["I", "8f", 0.1321, 0.3798, 0.4041]], "relaxed_in": "r²SCAN+rVV10", "starting_structure": "a guess, made by putting other elements into another crystal's structure, and relaxing or resizing it with learned potentials"}, "ground_state": {"method": "r²SCAN+rVV10", "program": "dft", "energy_above_hull_meV_per_atom": 14, "magnetic_order": "antiferromagnetic"}, "notes_on_the_results": {"notes": ["In 10²¹ V/m², Vzz comes out as +9.78 (asymmetry 0.42) at Pa. That isn't given as a value, since the f shell may be partly filled, and this calculation can't be relied on for which of its orbitals are filled.", "By Löwdin's projections, I1's p orbital along the axis of Vzz holds 1.79 electrons, and the two across it 1.66 each on average; I2's p orbital along the axis of Vzz holds 1.65 electrons, and the two across it 1.77 each on average. These counts move charge from anions to cations, so they compare only between sites with like neighbours, and to about 0.03 electron. In our tests an imbalance of under 0.2 electron followed the gradient poorly.", "The remaining notes are on the crystal's structure and ground state.", "The crystal lies 14 meV per atom above another structure of this formula, one built by analogy with a form of ThI₄, in space group P2_1/c.", "The ground state's moments on protactinium are the spins alone, without the orbital moments that spin–orbit coupling brings. The real moments on protactinium, and their order, may be quite different, or they may vanish."]}, "run_times": {"this_property": ["r²SCAN+rVV10 single point with electric field gradients (10 atoms, 90 k-points, spin-polarised): 63 s on 16 vCPUs (AMD EPYC).", "r²SCAN+rVV10 single point (10 atoms, 90 k-points, spin-polarised): 1.9 min on 16 vCPUs (AMD EPYC).", "Together these used 47 vCPU-minutes."]}}